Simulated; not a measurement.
{"title": "Next cycle's ligand exchange, on α-cristobalite SiO₂(101) with 4.9 single silanols per nm²: first SnCl₄ binds at O–H and loses Cl as HCl; then H₂O replaces the grafted group's Cl with OH, releasing HCl (three times); and in this step GaMe₃ binds at the grafted group's O–H and loses Me as CH₄", "sort": "next cycle's ligand exchange", "process": "Steps of this sort occur in a precursor's half-cycle of atomic layer deposition. These molecules and this surface are one of many combinations that were calculated for comparison, and need not be a working process.", "equation": "Sn–O–H* + GaMe₃ → Sn–O–GaMe₂* + CH₄", "notation": "A star marks what is bound to the surface. The atoms before a grafted atom count the surface's hydrogens that its ligands have taken, and it may be bonded to more. Me is methyl.", "surface": "α-cristobalite SiO₂(101) with 4.9 single silanols per nm², carrying the product of O–H* + SnCl₄ → O–SnCl₃* + HCl, and then of O–SnCl₃* + H₂O → O–SnCl₂(OH)* + HCl, and then of O–SnCl₂(OH)* + H₂O → O–SnCl(OH)₂* + HCl, and then of O–SnCl(OH)₂* + H₂O → O–Sn(OH)₃* + HCl. Its Sn atom is bonded to one O and one OH of the face's own", "molecules": ["SnCl₄, tin tetrachloride", "H₂O, water", "GaMe₃, trimethylgallium (TMGa)", "CH₄, methane"], "series": [{"series": "on α-cristobalite SiO₂(101) with 4.9 single silanols per nm²: first SnCl₄ binds at O–H and loses Cl as HCl; then H₂O replaces the grafted group's Cl with OH, releasing HCl (three times); and in this step MMe₃ binds at the grafted group's O–H and loses Me as CH₄", "what_changes": "the central atom M", "here": "Ga"}, {"series": "on α-cristobalite SiO₂(101) with 4.9 single silanols per nm², at a grafted M–OH: GaMe₃ binds at O–H and loses Me as CH₄", "what_changes": "the hydroxide or amide that is grafted beneath", "here": "Sn(OH)₃"}], "method": {"slab": "The slab was cut from the bulk crystal, with two sheets of tetrahedra. Its lowest layers are held at the bulk's places, and their cut bonds are capped with H. Its top was annealed with the learned potential PET-MAD-S 1.6, and r²SCAN+rVV10 then chose among several forms. The cell has r²SCAN+rVV10's own lattice constants. For this record DFT relaxed all but the 40 held atoms of the slab's 118 (SnSi₃₂H₁₈O₆₇), in a periodic cell of 12.86 by 12.86 Å at 99° (1.63 nm²) that is 27.5 Å high. Any DFT that went into making the slab beforehand, as for its lattice constants, was done in our DFT code, another plane-wave PAW code.", "dft": "Plane-wave PAW DFT in VASP 6.6.1, with a cutoff of 500 eV, the Γ point alone, Gaussian smearing of 0.01 eV and a dipole correction. Each gas is one molecule in a box, at the same cutoff. The PAW datasets are VASP's C_GW_new, Ga_d, H_GW, O_GW_new, Si and Sn_d, whose projectors are applied in real space on slabs. Structures were converged on r²SCAN+rVV10's own forces, to 0.03 eV/Å unless a doubt says otherwise, by our optimiser, in which a learned potential only chooses the next point. Each energy is then a single point from a fresh start, with its total moment held at a whole number. Where a closed shell on a slab had orbitals that polarise easily, or a narrow gap, a start with opposed moments was tried too, and a triplet if that won, if the gap was narrow or, in r²SCAN+rVV10, if one atom had filled and empty levels close together. A molecule with a small gap was tried at other total moments. Other methods began from r²SCAN+rVV10's moments, and on a slab kept an open shell's total. The lowest state is given, and that search can miss a lower one. The values in HSE06-D3(BJ), rev-vdW-DF2 and RPBE are such single points on r²SCAN+rVV10's structures, and not those methods' own minima or saddles. RPBE has no dispersion term, so can put a state that dispersion binds, as it does a large adsorbed molecule, far too high. Short launches in RPBE start each run, seed its spins, and print the charges of r²SCAN+rVV10's orbitals, which they then hold still. Their energies and forces, of which VASP can warn, aren't used.", "search": "Paths were searched with the potential PET-MAD (PET-MAD-S 1.6, learned from r²SCAN without spin), with D3(BJ) added. From 8 choices of reacting atoms it relaxed 224 poses with the bonds half made, tried to climb from 33 of them to saddles, and drove the bonds from 20 other starts, and found 48 paths, repeats included. The choices were of these sorts: at an OH bonded to one Sn, with that group's own hydrogen; at an OH bonded to one Sn, with the proton of a neighbour, an OH bonded to one Sn. A second learned potential made 176 further searches for saddles and relaxed 200 poses of the adsorbed gas. The path that is given began as the second potential's proposal. 10 of the lowest paths were then tried in DFT. The record gives one that runs downhill from the gas if there is one, and otherwise the lowest, preferring those without side reactions. Each saddle has a negative curvature in DFT, and was followed down on both sides. A lower path, or another reaction altogether, may exist. Any barrier between the gas and the path's start wasn't searched for in DFT.", "zero_point_terms": "They are harmonic, from the vibrations of 16 atoms at and around the reacting bonds, with all the others held. Each is for r²SCAN+rVV10's own states, and needn't suit a method whose value is between others. DFT's are from central differences of 0.03 Å, which soften the turning of an X–H, so that a free H₂'s or HF's reads up to about 200i cm⁻¹. "}, "known_errors": ["This sort of step missed our check against measurements. Against 4 measured apparent activation energies, of silanes with silica's OH and of water with Al–CH₃, with zero-point terms added, r²SCAN+rVV10 was off by 0.27 eV on average (31% of their mean size), and too low in 2. On the same structures the error was 0.26 eV (30%) in HSE06-D3(BJ), 0.28 eV (33%) in rev-vdW-DF2, 0.48 eV (56%) in RPBE. Of 5 differences over 0.3 eV between those cases, r²SCAN+rVV10 had the right sign in 3, and was off by 0.45 eV (55%) on average. One reference was measured in supercritical CO₂, and one is our slope through two measured rates. No barrier of a metal precursor, or on a nitride, was checked. As a rough test of energies, one molecule's ligand exchanges in r²SCAN+rVV10 released this share of a whole cycle's measured heat, which includes the film's condensation: 72% for Al₂O₃. These checks, and any counts of repeated searches, are from calculations in our DFT code, another code. On our DFT code's structures for 81 cases, VASP's barriers and energies differed from that code's by a mean 0.016 eV in r²SCAN+rVV10 (1.4% of their mean size), by 0.009 eV or less in HSE06-D3(BJ) and RPBE (under 1%), and by 0.031 eV in rev-vdW-DF2 (3%). In the 38 quickest of 64 cases that were repeated whole, r²SCAN+rVV10's values differed by a median 0.013 eV (1%). But three of those searches ended with another path or site, and had values up to fourfold, or 1.5 eV, apart.", "In 97 random steps of this kind, searched with one potential, a second search with twice the tries found a path more than 0.1 eV lower, or one with no barrier, in 16, where barriers averaged 0.9 eV. Three slower ones hadn't ended, and neither search can find a mechanism that wasn't among its routes.", "In our DFT code, a finer k-mesh moved barriers and reaction energies by under 0.01 eV on average (under 1%), and by 0.17 eV at most.", "Energies are electronic ones, extrapolated to no smearing, with no zero-point, thermal or entropy terms and no spin–orbit coupling. They hold for this slab and coverage, and the slab's size wasn't varied for this case."], "doubts": ["Some of these results are doubtful; see the notes after them."], "reacting_bonds": {"site_and_mechanism": "at an OH bonded to one Sn, with that group's own hydrogen", "bonds_to_form": ["H113–C120", "Ga119–O111"], "bonds_to_break": ["O111–H113", "Ga119–C120"]}, "outcome": "One saddle was found on the path.", "values": [{"quantity": "barrier", "definition": "The energy of the saddle less that of the adsorbed complex. The path itself starts 0.10 eV above the latter, and no barrier between those two was calculated.", "eV": {"r²SCAN+rVV10": 0.76, "HSE06-D3(BJ)": 0.82, "rev-vdW-DF2": 0.64, "RPBE": 0.46}, "agreement": "The slab's 3 methods with dispersion span 0.18 eV, or 24% of r²SCAN+rVV10's value.", "zero_point_term_to_add_eV": {"r²SCAN+rVV10": -0.09}}, {"quantity": "saddle's energy from the gas", "definition": "The energy of the saddle less that of the reactants apart. It's negative where the saddle lies below the gas's level.", "eV": {"r²SCAN+rVV10": -0.24, "HSE06-D3(BJ)": -0.11, "rev-vdW-DF2": -0.17, "RPBE": 0.57}, "agreement": "The slab's 3 methods with dispersion agree on the sign, and span 0.13 eV, or 54% of r²SCAN+rVV10's value. RPBE, without dispersion, has the opposite sign to r²SCAN+rVV10.", "zero_point_term_to_add_eV": {"r²SCAN+rVV10": -0.06}}, {"quantity": "reverse barrier", "definition": "The energy of the saddle less that of the path's end.", "eV": {"r²SCAN+rVV10": 1.67, "HSE06-D3(BJ)": 1.65, "rev-vdW-DF2": 1.6, "RPBE": 1.4}, "agreement": "The slab's 3 methods with dispersion span 0.07 eV, or 4% of r²SCAN+rVV10's value.", "zero_point_term_to_add_eV": {"r²SCAN+rVV10": -0.11}}, {"quantity": "largest rise", "definition": "Each method's own largest rise from one state to a later one, between the reactants and the products, among the states that it calculated. In r²SCAN+rVV10 it's from the adsorbed complex to the saddle.", "eV": {"r²SCAN+rVV10": 0.76, "HSE06-D3(BJ)": 0.82, "rev-vdW-DF2": 0.64, "RPBE": 0.57}, "agreement": "The slab's 3 methods with dispersion span 0.18 eV, or 24% of r²SCAN+rVV10's value.", "zero_point_term_to_add_eV": {"r²SCAN+rVV10": -0.09}}, {"quantity": "adsorption energy", "definition": "The energy of the adsorbed complex less that of the reactants apart. It's negative where the gas binds, before it reacts. Only places near the reacting sites were searched.", "eV": {"r²SCAN+rVV10": -1.0, "HSE06-D3(BJ)": -0.94, "rev-vdW-DF2": -0.81, "RPBE": 0.11}, "agreement": "The slab's 3 methods with dispersion agree on the sign, and span 0.19 eV, or 19% of r²SCAN+rVV10's value. RPBE, without dispersion, has the opposite sign to r²SCAN+rVV10.", "zero_point_term_to_add_eV": {"r²SCAN+rVV10": 0.04}}, {"quantity": "reaction energy", "definition": "The energy of the products apart less that of the reactants apart. It's negative where the step releases energy. The surface after was relaxed from this path's end, and may not be in its lowest form.", "eV": {"r²SCAN+rVV10": -1.69, "HSE06-D3(BJ)": -1.57, "rev-vdW-DF2": -1.58, "RPBE": -1.07}, "agreement": "The slab's 3 methods with dispersion agree on the sign, and span 0.12 eV, or 7% of r²SCAN+rVV10's value. RPBE, without dispersion, has the same sign as r²SCAN+rVV10.", "zero_point_term_to_add_eV": {"r²SCAN+rVV10": 0.02}}, {"quantity": "reaction energy to the lowest product found", "definition": "The same equation's energy, to the lowest product of a separate search over sites and conformers, which a learned potential proposed and DFT relaxed. No path to that product was calculated. This case's series take this value. Its route or site, before it relaxed: at an OH on Sn, relaxed from the form that AlMe₃'s search found, with the protons on and beside the graft free to move. In it O103 is bonded to Si81 and Sn110; O104 is bonded to H115 and Si82; O111 is bonded to H113, Ga119 and Sn110; H113 is bonded to O111; O114 is bonded to H116 and Sn110; H115 is bonded to O104; H116 is bonded to O114; O117 is bonded to H118, Ga119 and Sn110; H118 is bonded to O117; Ga119 is bonded to C124, C128, O111 and O117.", "eV": {"r²SCAN+rVV10": -2.66, "HSE06-D3(BJ)": -2.53, "rev-vdW-DF2": -2.46, "RPBE": -1.84}, "agreement": "The slab's 3 methods with dispersion agree on the sign, and span 0.20 eV, or 8% of r²SCAN+rVV10's value. RPBE, without dispersion, has the same sign as r²SCAN+rVV10."}, {"quantity": "reaction energy before anything leaves", "definition": "The energy of the path's end less that of the reactants apart.", "eV": {"r²SCAN+rVV10": -1.91, "HSE06-D3(BJ)": -1.77, "rev-vdW-DF2": -1.76, "RPBE": -0.83}, "agreement": "The slab's 3 methods with dispersion agree on the sign, and span 0.15 eV, or 8% of r²SCAN+rVV10's value. RPBE, without dispersion, has the same sign as r²SCAN+rVV10.", "zero_point_term_to_add_eV": {"r²SCAN+rVV10": 0.05}}, {"quantity": "desorption energy of what leaves", "definition": "The energy of the products apart less that of the path's end. It includes the surface's relaxation afterwards, and no barrier to it was searched for.", "eV": {"r²SCAN+rVV10": 0.22, "HSE06-D3(BJ)": 0.2, "rev-vdW-DF2": 0.18, "RPBE": -0.23}, "agreement": "The slab's 3 methods with dispersion agree on the sign, and span 0.04 eV, or 18% of r²SCAN+rVV10's value. RPBE, without dispersion, has the opposite sign to r²SCAN+rVV10.", "zero_point_term_to_add_eV": {"r²SCAN+rVV10": -0.03}}], "rate_constants": {"about": "log₁₀ of rates in s⁻¹ over one saddle at one site, by harmonic transition-state theory. Each takes its method's energies, and r²SCAN+rVV10's quantum vibrations of the atoms that the zero-point terms cover, with those under 50 cm⁻¹ raised to that. The spread is that of the methods with dispersion. It isn't the whole error, since tunnelling, other paths, anharmonic motion and the other atoms' entropy are left out. None is given where a barrier is too low for the theory, or from a molecule that the method binds by under 3kT. They haven't been checked against measurements, and aren't rates of growth or etching.", "tables": [{"of": "From the gas over the saddle. It's for a free site and an ideal gas at 1 Torr, and holds while adsorbed molecules mostly desorb again. None is given where they would mostly fill the site.", "rates": [{"celsius": 100, "log10_per_second": {"r²SCAN+rVV10": null, "HSE06-D3(BJ)": 2.4, "rev-vdW-DF2": 3.1, "RPBE": -6.8}}, {"celsius": 200, "log10_per_second": {"r²SCAN+rVV10": 3.3, "HSE06-D3(BJ)": 2.0, "rev-vdW-DF2": 2.5, "RPBE": -5.3}, "spread_in_decades": 1.3}, {"celsius": 300, "log10_per_second": {"r²SCAN+rVV10": 2.9, "HSE06-D3(BJ)": 1.7, "rev-vdW-DF2": 2.2, "RPBE": -4.3}, "spread_in_decades": 1.2}, {"celsius": 400, "log10_per_second": {"r²SCAN+rVV10": 2.5, "HSE06-D3(BJ)": 1.6, "rev-vdW-DF2": 2.0, "RPBE": -3.5}, "spread_in_decades": 0.9}]}, {"of": "From the adsorbed complex over the saddle. The molecule can desorb instead, so this doesn't rank gases by how readily they react.", "rates": [{"celsius": 100, "log10_per_second": {"r²SCAN+rVV10": 3.3, "HSE06-D3(BJ)": 2.4, "rev-vdW-DF2": 4.8, "RPBE": null}, "spread_in_decades": 2.4}, {"celsius": 200, "log10_per_second": {"r²SCAN+rVV10": 5.2, "HSE06-D3(BJ)": 4.5, "rev-vdW-DF2": 6.4, "RPBE": null}, "spread_in_decades": 1.9}, {"celsius": 300, "log10_per_second": {"r²SCAN+rVV10": 6.4, "HSE06-D3(BJ)": 5.8, "rev-vdW-DF2": 7.4, "RPBE": null}, "spread_in_decades": 1.6}, {"celsius": 400, "log10_per_second": {"r²SCAN+rVV10": 7.2, "HSE06-D3(BJ)": 6.7, "rev-vdW-DF2": 8.1, "RPBE": null}, "spread_in_decades": 1.4}]}, {"of": "Backwards from the path's end over the saddle. The molecule can desorb instead, so this doesn't rank gases by how readily they react.", "rates": [{"celsius": 100, "log10_per_second": {"r²SCAN+rVV10": -9.9, "HSE06-D3(BJ)": -9.7, "rev-vdW-DF2": -8.9, "RPBE": null}, "spread_in_decades": 1.0}, {"celsius": 200, "log10_per_second": {"r²SCAN+rVV10": -5.5, "HSE06-D3(BJ)": -5.3, "rev-vdW-DF2": -4.8, "RPBE": null}, "spread_in_decades": 0.7}, {"celsius": 300, "log10_per_second": {"r²SCAN+rVV10": -2.6, "HSE06-D3(BJ)": -2.5, "rev-vdW-DF2": -2.0, "RPBE": null}, "spread_in_decades": 0.6}, {"celsius": 400, "log10_per_second": {"r²SCAN+rVV10": -0.6, "HSE06-D3(BJ)": null, "rev-vdW-DF2": null, "RPBE": null}}]}]}, "notes": ["In the search for the lowest product the protons around the graft could move. So its bridging O usually keeps an H, with a neighbouring group having lost one instead, and the graft can gain a further bond to the surface. The equation shows neither.", "HSE06-D3(BJ)'s exact exchange is on VASP's coarser grid (PRECFOCK = Fast). "], "states": {"about": "All of these are r²SCAN+rVV10's, unless a key names another method. An atom's number is its place in the cell, and a bonded neighbour is any atom within about 1.3 times the sum of the covalent radii, which at a saddle can be a mere contact. Energies count from the surface before the step, with any arriving gas far away. An imaginary wavenumber is from DFT's curvature along a direction that the optimiser's model gave, so its size is roughly a lower limit. Stiff vibrations are the harmonic ones above 1300 cm⁻¹, of the atoms around the reacting bonds alone. A slab's gap and edges are those of the whole thin slab at its k-points, surface states and underside included, so they aren't the material's own. Where a molecule has no bound empty level, its LUMO is a state of its box. The dipole is the whole cell's, and is positive where its positive end is on top. Bader's charges are from VASP's smooth valence density, in basins that critic2 found, and in tests lay up to 0.23 e from those of our DFT code (about 6% of Si's, and 10% of H's). ", "in_order": [{"state": "the surface before the step", "is": "a minimum", "lengths_Å": {"O111–H113": 0.97}, "stiff_vibrations_per_cm": [3759], "bonded_neighbours_Å": {"O111": "H113 0.97, Sn110 1.99", "H113": "O111 0.97"}, "bader_charges_e": {"O111": -1.26, "H113": 0.65}, "gap_eV": {"r²SCAN+rVV10": 4.95, "HSE06-D3(BJ)": 6.18}, "band_edges_from_the_vacuum_eV": {"r²SCAN+rVV10": {"highest_filled": -7.86, "lowest_empty": -2.91}, "HSE06-D3(BJ)": {"highest_filled": -8.82, "lowest_empty": -2.64}}, "dipole_e_Å": 0.1}, {"state": "the arriving gas", "is": "a molecule of GaC₃H₉", "lengths_Å": {"Ga119–C120": 1.96}, "bonded_neighbours_Å": {"Ga119": "C120 1.96, C128 1.96, C124 1.96", "C120": "H123 1.09, H121 1.09, H122 1.10, Ga119 1.96"}, "bader_charges_e": {"Ga119": 1.25, "C120": -0.35}, "homo_lumo_gap_eV": {"r²SCAN+rVV10": 5.4, "HSE06-D3(BJ)": 6.14}}, {"state": "the adsorbed complex", "is": "a minimum off the path, the lowest that was found with the gas whole, which may lie at another site", "energy_eV": -1.0, "lengths_Å": {"Ga119–C120": 1.98, "Ga119–O117": 2.17, "Ga119–Sn110": 3.7}, "bonded_neighbours_Å": {"Sn110": "O98 1.94, O114 1.97, O111 1.98, O117 2.01, O103 2.34", "O117": "H118 0.97, Sn110 2.01, Ga119 2.17", "Ga119": "C124 1.97, C120 1.98, C128 1.99, O117 2.17", "C120": "H121 1.09, H123 1.10, H122 1.10, Ga119 1.98"}, "bader_charges_e": {"Sn110": 2.51, "O117": -1.3, "Ga119": 1.34, "C120": -0.27, "sum over the atoms from the gas": -0.02}, "gap_eV": {"r²SCAN+rVV10": 2.8, "HSE06-D3(BJ)": 3.66}, "dipole_e_Å": 0.02, "other_bonds_since_the_reactants": "O117–Ga119 formed"}, {"state": "the path's start", "is": "a minimum", "energy_eV": -0.89, "lengths_Å": {"H113–C120": 3.87, "Ga119–O111": 3.72, "O111–H113": 0.97, "Ga119–C120": 1.97}, "other_bonds_since_the_reactants": "O117–Ga119 formed"}, {"state": "the saddle", "is": "a saddle", "energy_eV": -0.24, "lengths_Å": {"H113–C120": 1.36, "Ga119–O111": 3.12, "O111–H113": 1.29, "Ga119–C120": 2.19}, "angles_deg": {"O111–H113–C120": 161, "Ga119–C120–H113": 71, "H113–O111–Ga119": 34, "C120–Ga119–O111": 56}, "imaginary_wavenumber_per_cm": 1082, "bonded_neighbours_Å": {"O111": "Sn110 1.92", "H113": "C120 1.36", "Ga119": "C124 1.95, C128 1.95, C120 2.19, O117 2.02", "C120": "H121 1.09, H123 1.10, H122 1.10, H113 1.36, Ga119 2.19"}, "bader_charges_e": {"O111": -1.19, "H113": 0.44, "Ga119": 1.4, "C120": -0.46}, "gap_eV": {"r²SCAN+rVV10": 3.87, "HSE06-D3(BJ)": 4.8}, "dipole_e_Å": 0.16, "other_bonds_since_the_reactants": "O117–Ga119 formed"}, {"state": "the path's end", "is": "a minimum", "energy_eV": -1.91, "lengths_Å": {"H113–C120": 1.09, "Ga119–O111": 1.95, "O111–H113": 2.9, "Ga119–C120": 3.48}, "bonded_neighbours_Å": {"O111": "Sn110 1.94, Ga119 1.95", "H113": "C120 1.09", "Ga119": "C124 1.95, C128 1.95, O111 1.95, O117 2.10", "C120": "H123 1.09, H122 1.09, H121 1.09, H113 1.09"}, "bader_charges_e": {"O111": -1.23, "H113": 0.01, "Ga119": 1.46, "C120": -0.12}, "gap_eV": {"r²SCAN+rVV10": 3.59, "HSE06-D3(BJ)": 4.49}, "dipole_e_Å": 0.08, "other_bonds_since_the_reactants": "O117–Ga119 formed"}, {"state": "the surface after the step", "is": "a minimum", "lengths_Å": {"Ga119–O111": 1.95}, "bonded_neighbours_Å": {"O111": "Sn110 1.94, Ga119 1.95", "Ga119": "C124 1.95, C128 1.95, O111 1.95, O117 2.09"}, "bader_charges_e": {"O111": -1.23, "Ga119": 1.46}, "gap_eV": {"r²SCAN+rVV10": 3.63, "HSE06-D3(BJ)": 4.54}, "band_edges_from_the_vacuum_eV": {"r²SCAN+rVV10": {"highest_filled": -6.47, "lowest_empty": -2.83}, "HSE06-D3(BJ)": {"highest_filled": -7.08, "lowest_empty": -2.54}}, "dipole_e_Å": 0.07, "other_bonds_since_the_reactants": "O117–Ga119 formed"}, {"state": "the leaving gas", "is": "a molecule of CH₄", "lengths_Å": {"H113–C120": 1.09}, "bonded_neighbours_Å": {"H113": "C120 1.09", "C120": "H122 1.09, H123 1.09, H121 1.09, H113 1.09"}, "bader_charges_e": {"H113": 0.01, "C120": 0.06}, "homo_lumo_gap_eV": {"r²SCAN+rVV10": 9.67, "HSE06-D3(BJ)": 10.15}}]}, "structures": {"about": "Positions in Å of the reacting groups and the atoms that hold them, with the vacuum along +z. The slab is periodic in its plane, so two bonded atoms may be printed a cell apart. The minima and saddles are r²SCAN+rVV10's.", "the path's start": "Sn110 2.65 11.27 15.26; O111 3.67 9.59 15.46; H113 3.23 9.03 16.12; O117 1.50 10.84 16.83; Ga119 0.39 8.99 17.11; C120 -0.57 8.94 15.38; H121 -1.14 9.85 15.20; H122 -1.29 8.11 15.37; H123 0.11 8.78 14.54; C124 1.93 7.74 17.31; H125 1.57 6.86 17.86; H126 2.75 8.14 17.91; H127 2.32 7.34 16.37; C128 -0.52 9.58 18.76; H129 -1.14 10.46 18.59; H130 -1.18 8.79 19.13; H131 0.20 9.80 19.55", "the saddle": "Sn110 2.67 11.09 15.22; O111 3.70 9.50 15.48; H113 2.97 8.54 15.94; O117 1.26 10.45 16.56; Ga119 1.49 8.68 17.51; C120 2.40 7.31 16.07; H121 1.64 7.13 15.30; H122 2.21 6.62 16.90; H123 3.36 6.95 15.68; C124 2.77 9.09 18.92; H125 3.04 8.20 19.48; H126 2.36 9.82 19.62; H127 3.69 9.51 18.49; C128 -0.36 8.04 17.54; H129 -0.74 7.91 16.52; H130 -0.42 7.07 18.04; H131 -1.01 8.73 18.07", "the path's end": "Sn110 2.73 11.16 15.19; O111 3.40 9.36 15.44; H113 4.03 6.56 15.86; O117 1.66 10.70 16.87; Ga119 2.15 8.67 16.77; C120 3.46 5.69 15.53; H121 2.85 5.95 14.66; H122 2.81 5.35 16.34; H123 4.15 4.89 15.26; C124 3.13 8.27 18.41; H125 3.00 7.22 18.71; H126 2.77 8.90 19.22; H127 4.20 8.46 18.27; C128 0.52 7.95 15.98; H129 0.25 8.50 15.07; H130 0.62 6.90 15.71; H131 -0.31 8.04 16.68"}, "notes_on_the_results": {"doubts": ["The prepared hydroxide is metastable. "]}, "run_times": ["search for the lowest product with the learned potential PET-MAD and D3(BJ), 5 runs (117 to 131 atoms): 303 to 666 s each on 16 vCPUs (AMD EPYC, Intel Xeon).", "first guesses at the step's saddles with the learned potential PET-MAD and D3(BJ), 5 runs (117 to 131 atoms): 325 to 671 s each on 16 vCPUs (AMD EPYC, Intel Xeon).", "relaxations with a learned potential, and not DFT, 6 runs (115 to 131 atoms): 22 to 52 s each on one shared H100.", "checks of the proposed structures with the learned potential PET-MAD and D3(BJ), 6 runs (117 to 131 atoms): 37 to 464 s each on 8 vCPUs (AMD EPYC).", "r²SCAN+rVV10 relaxation in VASP, with the learned potential PET-MAD choosing the steps, 35 runs (112 to 131 atoms): 255 to 1,871 s each on 32 vCPUs (AMD EPYC, Intel Xeon).", "r²SCAN+rVV10 single point in VASP, after a rough start in RPBE, 38 runs (112 to 131 atoms): 184 to 1,343 s each on 32 vCPUs (AMD EPYC, Intel Xeon).", "r²SCAN+rVV10 relaxation of a molecule in VASP, with the learned potential PET-MAD choosing the steps, 5 runs (3 to 13 atoms): 92 to 440 s each on 8 vCPUs (AMD EPYC, Intel Xeon).", "r²SCAN+rVV10 single point of a molecule in VASP, after a rough start in RPBE, 5 runs (3 to 13 atoms): 86 to 241 s each on 8 vCPUs (AMD EPYC, Intel Xeon).", "search for the step's paths with the learned potential PET-MAD and D3(BJ) (131 atoms): 4,616 s on 16 vCPUs (Intel Xeon).", "searches for saddles and their ends with a learned potential, and not DFT, 3 runs (131 atoms): 49 to 276 s each on one shared H100.", "turning groups about their bonds, with no energies: 2 s on 4 vCPUs (Intel Xeon).", "r²SCAN+rVV10 search for saddles and their ends in VASP, with the learned potential PET-MAD choosing the steps (131 atoms): 24,218 s on 32 vCPUs (Intel Xeon).", "relaxations with the learned potential PET-MAD and D3(BJ), 2 runs (126 atoms): 110 to 123 s each on 16 vCPUs (Intel Xeon).", "rev-vdW-DF2 single point in VASP, after a rough start in RPBE, 6 runs (118 to 131 atoms): 238 to 975 s each on 16 vCPUs (AMD EPYC).", "RPBE single point in VASP, after a rough start in RPBE, 6 runs (118 to 131 atoms): 223 to 838 s each on 16 vCPUs (AMD EPYC, Intel Xeon).", "HSE06-D3(BJ) single point in VASP, after a rough start in RPBE, 6 runs (118 to 131 atoms): 391 to 692 s each on 32 vCPUs (AMD EPYC, Intel Xeon).", "rev-vdW-DF2 single point of a molecule in VASP, after a rough start in RPBE, 2 runs (5 to 13 atoms): 36 to 92 s each on 8 vCPUs (AMD EPYC).", "RPBE single point of a molecule in VASP, after a rough start in RPBE, 2 runs (5 to 13 atoms): 18 to 66 s each on 8 vCPUs (AMD EPYC, Intel Xeon).", "HSE06-D3(BJ) single point of a molecule in VASP, after a rough start in RPBE, 2 runs (5 to 13 atoms): 28 to 95 s each on 8 vCPUs (AMD EPYC, Intel Xeon).", "r²SCAN+rVV10 force constants by finite differences in VASP, 5 runs (118 to 131 atoms): 3,207 to 17,547 s each on 32 vCPUs (AMD EPYC, Intel Xeon).", "r²SCAN+rVV10 force constants by finite differences in VASP, 2 runs (5 to 13 atoms): 617 to 6,270 s each on 8 vCPUs (AMD EPYC, Intel Xeon)."]}